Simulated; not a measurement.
{"series": "Exchange of Br in MoBr4 with a co-reactant, in the gas", "what_changes": "the co-reactant", "about": "These values are gathered from the members' own records, and the series may have further members that aren't given here. A pair of members is compared in the methods that have both. The methods disagree on it if two put it in opposite orders, each by more than any stated margin, and it's otherwise too close to tell if one is within that margin. Signs are counted likewise. A percentage is null where the mean size is within the margin. Agreement between methods doesn't show that they're right.", "quantities": [{"quantity": "the reaction's enthalpy at 298 K, in kJ/mol", "methods_and_checks": ["Single points, in Gaussian bases, on PBE0-D3(BJ) structures, with shared vibrational and spin–orbit terms. CCSD(T) is in a triple-zeta basis, with MP2's correction to quadruple zeta. A member may never have been made. The check that follows covers only the members that are marked as within it. On 30 measured exchange enthalpies (nearly all the mean, per ligand, of replacing all of a centre's halides, methyls or hydrides with HF or water), ωB97M-V is off by a mean of 5 kJ/mol (11%), and passes the marks that were set beforehand."], "members": [{"member": "H2, which leaves H on the centre and gives H–Br", "ωB97M-V": 98.9, "PBE0-D3(BJ)": 110.1, "r²SCAN-D4": 120.5, "ωB97M(2)": 115.9, "CCSD(T)": 104.5}, {"member": "SiH4, which leaves H on the centre and gives SiH3–Br", "ωB97M-V": 28.1, "PBE0-D3(BJ)": 38.8, "r²SCAN-D4": 45.7, "ωB97M(2)": 44.5, "CCSD(T)": 33.7}, {"member": "NH3, which leaves NH2 on the centre and gives H–Br", "ωB97M-V": 48.3, "PBE0-D3(BJ)": 58.0, "r²SCAN-D4": 60.8, "ωB97M(2)": 58.9, "CCSD(T)": 52.0}], "agreement": {"margin": 4.0, "all methods": {"on_each_member's_sign": {"agree": 3, "disagree": 0}, "on_each_pair's_order": {"agree": 3, "disagree": 0}}, "PBE0-D3(BJ) against ωB97M-V": {"on_each_member's_sign": {"agree": 3, "disagree": 0}, "on_each_pair's_order": {"agree": 3, "disagree": 0}, "mean_difference": 10.5, "mean_absolute_difference_as_percent_of_the_mean_size": 18.0, "mean_absolute_difference_in_changes_between_members_as_percent_of_their_mean_size": 2.1}, "r²SCAN-D4 against ωB97M-V": {"on_each_member's_sign": {"agree": 3, "disagree": 0}, "on_each_pair's_order": {"agree": 3, "disagree": 0}, "mean_difference": 17.2, "mean_absolute_difference_as_percent_of_the_mean_size": 29.5, "mean_absolute_difference_in_changes_between_members_as_percent_of_their_mean_size": 12.9}, "ωB97M(2) against ωB97M-V": {"on_each_member's_sign": {"agree": 3, "disagree": 0}, "on_each_pair's_order": {"agree": 3, "disagree": 0}, "mean_difference": 14.7, "mean_absolute_difference_as_percent_of_the_mean_size": 25.1, "mean_absolute_difference_in_changes_between_members_as_percent_of_their_mean_size": 9.0}, "CCSD(T) against ωB97M-V": {"on_each_member's_sign": {"agree": 3, "disagree": 0}, "on_each_pair's_order": {"agree": 3, "disagree": 0}, "mean_difference": 4.97, "mean_absolute_difference_as_percent_of_the_mean_size": 8.5, "mean_absolute_difference_in_changes_between_members_as_percent_of_their_mean_size": 2.7}}}, {"quantity": "the saddle point's enthalpy over the separate reactants at 298 K, in kJ/mol", "methods_and_checks": ["Single points, in Gaussian bases, on PBE0-D3(BJ) structures, with shared vibrational and spin–orbit terms. CCSD(T) is in a triple-zeta basis, with MP2's correction to quadruple zeta. A member may never have been made. The check that follows covers only the members that are marked as within it. A check on 9 measured activation energies (of β-hydride elimination from alkyls of B, Al and Ga, and of the decay of SiH4, Si2H6 and GeH4) missed its marks, as only 5 gave a saddle in PBE0. With ωB97M-V added for such saddles, 9 of the same cases give one, and ωB97M-V is off by a mean of 10 kJ/mol (6.3%), and most on Si2H6, whose saddle lies under its products. Its changes between like molecules are 83% off, and too few are clear for a verdict. Any complex of the two reactants isn't calculated here. Where a Lewis acid meets a base such as NH3 or H2O, the barrier from their complex can be higher by 100 kJ/mol or more."], "members": [{"member": "H2, which leaves H on the centre and gives H–Br", "note": "PBE0-D3(BJ) gave no saddle here that could be followed down to both sides, so for this barrier the structures and vibrations of the saddle and the reactants are ωB97M-V's. Oxidative addition followed by reductive elimination, a common path on a centre with d electrons to spare, wasn't searched.", "ωB97M-V": 120.9, "PBE0-D3(BJ)": 107.3, "r²SCAN-D4": 113.2, "ωB97M(2)": 125.5, "CCSD(T)": 121.2}, {"member": "SiH4, which leaves H on the centre and gives SiH3–Br", "note": "Oxidative addition followed by reductive elimination, a common path on a centre with d electrons to spare, wasn't searched.", "ωB97M-V": 94.3, "PBE0-D3(BJ)": 82.7, "r²SCAN-D4": 92.8, "ωB97M(2)": 97.0, "CCSD(T)": 94.1}, {"member": "NH3, which leaves NH2 on the centre and gives H–Br", "ωB97M-V": 62.0, "PBE0-D3(BJ)": 60.6, "r²SCAN-D4": 63.5, "ωB97M(2)": 68.9, "CCSD(T)": 62.9}], "agreement": {"margin": 4.0, "all methods": {"on_each_member's_sign": {"agree": 3, "disagree": 0}, "on_each_pair's_order": {"agree": 3, "disagree": 0}}, "PBE0-D3(BJ) against ωB97M-V": {"on_each_member's_sign": {"agree": 3, "disagree": 0}, "on_each_pair's_order": {"agree": 3, "disagree": 0}, "mean_difference": -8.87, "mean_absolute_difference_as_percent_of_the_mean_size": 9.6, "mean_absolute_difference_in_changes_between_members_as_percent_of_their_mean_size": 20.7}, "r²SCAN-D4 against ωB97M-V": {"on_each_member's_sign": {"agree": 3, "disagree": 0}, "on_each_pair's_order": {"agree": 3, "disagree": 0}, "mean_difference": -2.57, "mean_absolute_difference_as_percent_of_the_mean_size": 3.9, "mean_absolute_difference_in_changes_between_members_as_percent_of_their_mean_size": 15.6}, "ωB97M(2) against ωB97M-V": {"on_each_member's_sign": {"agree": 3, "disagree": 0}, "on_each_pair's_order": {"agree": 3, "disagree": 0}, "mean_difference": 4.73, "mean_absolute_difference_as_percent_of_the_mean_size": 5.1, "mean_absolute_difference_in_changes_between_members_as_percent_of_their_mean_size": 7.1}, "CCSD(T) against ωB97M-V": {"on_each_member's_sign": {"agree": 3, "disagree": 0}, "on_each_pair's_order": {"agree": 3, "disagree": 0}, "mean_difference": 0.333, "mean_absolute_difference_as_percent_of_the_mean_size": 0.5, "mean_absolute_difference_in_changes_between_members_as_percent_of_their_mean_size": 1.9}}}]}